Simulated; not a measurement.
{"formula": "InAlP2", "space_group": "I-42d", "property": "an insulator's quasiparticle gap, as photoemission measures it", "method": {"name": "G₀W₀, starting from the crystal as relaxed in r²SCAN", "program": "dft", "settings": {"start": "HSE06"}, "as_run": ["G₀W₀ from HSE06, by the DFT code, on the structure that r²SCAN relaxed in the DFT code, with the screening's full dependence on frequency and without spin–orbit coupling or phonons."], "by_quantity": ["band gap, least direct gap: G₀W₀ from HSE06"], "in_general": "One step of many-body perturbation theory corrects a starting functional's band edges for screened exchange and correlation. Excitons, phonons and spin–orbit coupling, which usually lower absorption edges, are left out. Started from r²SCAN it averaged 0.1 eV above 24 simple solids' measured gaps, and started from HSE06 0.3, scattering by 0.2. From r²SCAN, shallow filled d levels left gaps too narrow, by 1.4 eV in CuCl and 0.5 in ZnO, probably partly because our basis is incomplete. The DFT code calculates the quasiparticle levels. Our own scripts extrapolate them in plane waves and k-points, interpolate the corrections onto the crystal's denser bands, and for heavy atoms may estimate spin–orbit coupling from its effect in r²SCAN.", "caveats": ["The real crystal is zinc blende with In and Al at random. This is an ordered model of it, of the chalcopyrite type."]}, "notes": ["G₀W₀ from HSE06, by the DFT code, on the structure that r²SCAN relaxed in the DFT code, with the screening's full dependence on frequency and without spin–orbit coupling or phonons."], "values": {"band_gap_by_G₀W₀_from_HSE06_in_eV": 2.69, "least_direct_gap_by_G₀W₀_from_HSE06_in_eV": 2.69, "excess_of_the_least_direct_gap_over_the_band_gap_by_G₀W₀_from_HSE06_in_eV": 0}, "structure": {"cell": {"a": 5.691, "c": 11.327}, "sites": [["In", "4a", 0, 0, 0], ["Al", "4b", 0, 0, 0.5], ["P", "8d", 0.2773, 0.25, 0.125]], "relaxed_in": "r²SCAN", "starting_structure": "a calculated one from the Alexandria database"}, "notes_on_the_results": {"notes": ["Band gap by G₀W₀: 2.69 eV, direct, at Γ.", "In HSE06, G₀W₀'s two edge states lie 2.35 eV apart. With bare exact exchange in place of HSE06's exchange and correlation they would lie 7.2 eV apart, so screening takes back 4.5 eV. The quasiparticles' weights Z are 0.79 at the top and 0.81 at the bottom.", "Convergence: 108 k-points, with the screening and the empty bands cut off at 100 eV, give an unconverged 2.51 eV. Extrapolating the mesh, from 32 and 108 points, changes that by 0.00 eV. Extrapolating the basis, by runs with harder PAW files and cutoffs of up to 260 eV on a coarser mesh, from r²SCAN, and by a remainder that is fitted to higher cutoffs in small cells, changes it by +0.18 eV. The numerical error is about ±0.06 eV, mostly from the basis.", "Spin–orbit coupling changes r²SCAN's gap by under 0.02 eV."], "on_the_method": {"caveats": ["The numerical error is about ±0.06 eV, mostly from the basis."], "uncertainty_of_the_calculation": {"band gap": "0.06 eV"}}}, "run_times": {"this_calculation": ["G₀W₀@HSE06 quasiparticle energies with their ground state, 2 runs (8 atoms, 442 bands, 100 eV screening cutoff): 37 s (16 k-points) and 68 s (32 k-points) on 4 vCPUs (AMD EPYC).", "G₀W₀@HSE06 quasiparticle energies with their ground state (8 atoms, 108 k-points, 442 bands, 100 eV screening cutoff): 71 s on 16 vCPUs (AMD EPYC).", "G₀W₀@r²SCAN quasiparticle energies with their ground state, 4 runs (8 atoms, 4 k-points): from 11 s (442 bands, 100 eV screening cutoff) to 67 s (1,788 bands, 260 eV screening cutoff) on 4 vCPUs (AMD EPYC), summing to 2.1 min.", "r²SCAN single point with band energies, 2 runs (8 atoms, 75 k-points): 5 s (bands at 17 k-points) and 7 s (bands at 5 k-points) on 4 vCPUs (AMD EPYC).", "r²SCAN+SOC single point with band energies (8 atoms, 75 k-points, with a search for the band edges over many further k-points): 10 s on 16 vCPUs (AMD EPYC).", "Together these used 38 vCPU-minutes."]}}